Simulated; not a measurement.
{"formula": "Sr2MgPt4Al3", "space_group": "P-4m2", "property": "relaxed structure and formation energy", "method": {"name": "r²SCAN", "program": "our DFT code", "known_error": "On alloys and other crystals with few anions or none in our tests, it missed measured formation enthalpies by 0.05 eV per atom and volumes by 1.5% on average. Its competing phases and elements may have used any of our builds. Put on one zero, their energies agreed within 0.13 meV per atom in nine of ten, but about one magnetic run in fifty ended in another state."}, "notes": ["A learned potential took the relaxation's first steps, and DFT finished it. No distortion of lower symmetry was looked for, except any that an order of spins or orbitals brings, so the crystal may be unstable against one.", "The values with spin–orbit coupling rest on a further run, with no atom moved. All the others leave it out. In our tests on six compounds, our DFT code and VASP differed by 0.01 eV per atom on average in the coupling's effect on the formation energy.", "The hull is built from a list of measured and predicted phases of these elements, in the same method. Most of those were relaxed by a learned potential and then loosely by DFT, which in a few left the potential's cell as it was.", "In our tests the cohesive energies of 22 transition metals missed by 0.4 eV per atom on average, and a compound carries its elements' errors in proportion.", "The states at the Fermi level are averaged over about 0.1 eV.", "A label such as Pt1 counts that element's sites, in the structure's order.", "The formation energy is relative to fcc Sr (ferromagnetic in r²SCAN, unlike the real metal; the moments lower that metal by about 8 meV per Sr atom), hcp Mg, fcc Pt and fcc Al.", "Our list of phases has no other structure of this formula, so none was compared."], "structure": {"cell": {"a": 4.416, "c": 10.324}, "sites": [["Sr", "2g", 0, 0.5, 0.258], ["Mg", "1a", 0, 0, 0], ["Pt", "1c", 0.5, 0.5, 0.5], ["Pt", "1d", 0, 0, 0.5], ["Pt", "2g", 0, 0.5, 0.8624], ["Al", "1b", 0.5, 0.5, 0], ["Al", "2g", 0, 0.5, 0.6169]], "relaxed_in": "r²SCAN", "before_relaxation": {"source": "a calculated one from the Alexandria database", "space_group": "P-4m2", "cell": {"a": 4.434, "c": 10.411}, "sites": [["Sr", "2g", 0, 0.5, 0.2581], ["Mg", "1a", 0, 0, 0], ["Pt", "1c", 0.5, 0.5, 0.5], ["Pt", "1d", 0, 0, 0.5], ["Pt", "2g", 0, 0.5, 0.8621], ["Al", "1b", 0.5, 0.5, 0], ["Al", "2g", 0, 0.5, 0.6182]]}}, "values": {"formation_energy_eV_per_atom": -1.014, "energy_above_hull_meV_per_atom": 3, "cohesive_energy_eV_per_atom": 4.89, "band_gap_eV": 0.0, "states_at_fermi_level_per_eV_per_atom": 0.4, "unenhanced_sommerfeld_coefficient_mJ_per_K2_per_mol_of_atoms": 0.95, "density_g_per_cm3": 8.75, "volume_Å3_per_atom": 20.13, "magnetic_order": "none", "formation_energy_with_spin_orbit_eV_per_atom": -0.984, "band_gap_with_spin_orbit_eV": 0.0, "states_at_fermi_level_with_spin_orbit_per_eV_per_atom": 0.43, "dimensions_of_bonding": 3, "is_polar": false, "nearest_neighbours_Å": {"Pt–Al": 2.52, "Mg–Pt": 2.63, "Sr–Pt": 3.33}, "neighbours": {"Sr": "8 Pt (4 at 3.33 and 4 at 3.36 Å), 6 Al (4 at 3.38 and 2 at 3.46 Å) and 2 Mg at 3.46 Å", "Mg": "4 Pt at 2.63 Å, 4 Al at 3.12 Å and 4 Sr at 3.46 Å [distorted cuboctahedron]", "Pt1 and Pt2": "4 Al at 2.52 Å, 4 Pt at 3.12 Å and 4 Sr at 3.33 Å", "Pt3": "3 Al (1 at 2.53 and 2 at 2.63 Å), 2 Mg at 2.63 Å and 4 Sr at 3.36 Å", "Al1": "4 Pt at 2.63 Å, 4 Mg at 3.12 Å and 4 Sr at 3.46 Å [distorted cuboctahedron]", "Al2": "5 Pt (4 at 2.52 and 1 at 2.53 Å) and 4 Sr at 3.38 Å"}, "shortest_distances_of_other_pairs_Å": {"Al–Al": 3.95}, "lowest_mixture_of_other_formulas": [{"formula": "SrPt2Al2", "space_group": "I4/mmm", "share_of_atoms": 0.75, "formation_energy_eV_per_atom": -1.071, "structure_is_from": "OQMD"}, {"formula": "SrMg2Pt2", "space_group": "I4/mmm", "share_of_atoms": 0.25, "formation_energy_eV_per_atom": -0.853, "structure_is_from": "OQMD"}], "energy_above_that_mixture_meV_per_atom": 3}, "notes_on_the_results": {"notes": ["The relaxed crystal is itself among the listed phases, one from Alexandria.", "No lower state came from starting with parallel or opposed spins."]}, "run_times": {"relaxation_and_ground_state": ["The learned potential PET-MAD, first guess at the structure, which DFT may not use (10 atoms): 14 s on 4 vCPUs (AMD EPYC).", "Our DFT code, r²SCAN single point, 9 runs (10 atoms): from 11 s (196 k-points, light settings) to 24 s (432 k-points) on 4 vCPUs (AMD EPYC), summing to 2.7 min.", "Our DFT code, r²SCAN single point, 3 runs (20 atoms, spin-polarised, light settings): from 18 s (98 k-points) to 27 s (128 k-points) on 16 vCPUs (AMD EPYC), summing to 63 s.", "Our DFT code, r²SCAN relaxation, 2 runs (10 atoms, 5 steps): 10 s (196 k-points) and 15 s (432 k-points) on 16 vCPUs (AMD EPYC).", "Our DFT code, r²SCAN single point with band energies (10 atoms, 256 k-points, bands at 115 k-points): 13 s on 16 vCPUs (AMD EPYC).", "Our DFT code, r²SCAN single point with density of states (10 atoms, 147 k-points, 1,176-point k-mesh for the density of states): 7 s on 16 vCPUs (AMD EPYC).", "Our DFT code, r²SCAN+SOC single point with density of states (10 atoms, 147 k-points, 1,176-point k-mesh for the density of states): 34 s on 16 vCPUs (AMD EPYC).", "Together these used 50 vCPU-minutes."]}}